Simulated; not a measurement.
{"formula": "Dy3Ru2Ge3", "space_group": "Cmcm", "property": "optical response and colour of a metal", "method": {"name": "r²SCAN", "program": "our DFT code", "known_error": "In our tests on 21 metals, its reflectance near 633 nm missed the measured one by 4 percentage points in the median, but by 19 to 28 in copper, TiN and AuAl₂, and in an earlier test by 38 in VN."}, "notes": ["The spectrum is that of independent particles, without local fields or spin–orbit coupling. The free electrons' damping isn't calculated, but taken as 0.1 eV. The transitions between bands are smeared by 0.1 eV, and their lifetimes, which would smooth peaks and dips, are left out.", "A reflectance is a flat surface's at normal incidence, and the colour is that of its mirror reflection in daylight. They and ε are means over polarisations. The film is free-standing and has that mean ε, and the sunlight is AM1.5G. The sphere is far smaller than the wavelength, and a value for a range is a mean over photon energy.", "The 4f electrons of Dy are held in the core, so every transition from or to them is missing.", "The lowest plasmon is taken as the first energy at which ε₁ rises through zero with an ε₂ under 2, or under 5 if that zero is sharp. The strongest peak of energy loss can lie far higher. Over 8 eV ε₁ often grazes zero, so the plasmon can be many eV wide, and another zero could have counted. Its energy hasn't been tested against measurement.", "The remaining notes are on the crystal's structure and ground state.", "Dy is calculated as trivalent, with its 4f electrons held in the core, so their moment and levels are left out. Its PAW file is pslibrary's, regenerated with an added f projector that was set by agreement with VASP."], "values": {"unscreened_plasma_energy_of_free_electrons_eV": 2.2, "least_unscreened_plasma_energy_over_polarisations_eV": 1.78, "polarisation_of_plasmon_and_onset": "along a", "lowest_plasmon_eV": 16.79, "interband_onset_eV": null, "reflectance_percent": {"450 nm": 43, "550 nm": 43, "633 nm": 45, "650 nm": 45}, "permittivity_at_633_nm": {"ε1": 4.0, "ε2": 15}, "interband_ε2": {"0.5 eV": 18, "0.75 eV": 27, "1 eV": 32, "1.25 eV": 26, "1.5 eV": 22, "2 eV": 14, "3 eV": 13, "5 eV": 8.6}, "colour_CIELAB": {"L*": 72, "a*": 2, "b*": 1, "C*": 2}, "sunlight_absorbed_by_an_opaque_piece_percent": 51, "daylight_through_a_10_nm_film_percent": 32, "width_of_hyperbolic_range_eV": 0.0, "absorption_of_a_small_sphere_in_water_um2_per_um3": {"400 to 700 nm": 14, "700 to 1350 nm": 5.4}, "mean_interband_ε2_from_800_to_2500_nm": 26}, "structure": {"cell": {"a": 4.238, "b": 10.812, "c": 13.902}, "sites": [["Dy", "4c", 0, 0.1463, 0.25], ["Dy", "8f", 0, 0.4208, 0.1126], ["Ru", "8f", 0, 0.2864, 0.5819], ["Ge", "4c", 0, 0.8349, 0.25], ["Ge", "8f", 0, 0.1171, 0.0405]], "relaxed_in": "r²SCAN", "starting_structure": "a calculated one from the Materials Project"}, "ground_state": {"method": "r²SCAN", "program": "our DFT code", "energy_above_hull_meV_per_atom": 15, "magnetic_order_without_4f_moments": "none"}, "notes_on_the_results": {"notes": ["The free electrons' plasma energy is 2.20 eV (2.8 along a, 1.8 along b and 1.9 along c). The plasmon is given for light polarised along a, where the crystal conducts best. That polarisation's ε₁ first rises through zero at 0.41 eV, but with an ε₂ of 29 that is too damped to count as a plasmon. The lowest zero that is sharp, or has little loss, is the plasmon at 16.79 eV.", "Up to 8 eV, the mean ε₂ of the transitions between bands has a local peak of 32 at 1.0 eV. For light polarised along a, the ε₂ of the transitions between bands is already over 1 at 0.3 eV, the lowest energy that is looked at, so no onset is given. A clear window, in which it stays under 1 just above the plasmon, is looked for only where the plasmon lies under 5 eV.", "At 633 nm, by axis, ε is 3.1 + 18i along a, 6.7 + 11i along b and 2.1 + 15i along c. Depending on the polarisation, it reflects 49% along a, 38% along b and 46% along c, a contrast of 11 points.", "The absorption of a small sphere of it in water has no strong, clear peak between 0.5 and 5 eV, but rises to 44 μm² per μm³ by 5 eV. The sphere's plasmon needs ε₁ near −3.5 and a small ε₂.", "From 6.28 eV to 7.36 eV, ε₁ is negative for one polarisation and positive for another, and that is the widest of several such stretches. But to count as hyperbolic it has to be larger in size than ε₂ in both, and no such range is 0.05 eV wide. Within that stretch it comes nearest at 6.56 eV, where ε is 0.26 + 7.9i along a, 0.50 + 6.9i along b and −0.52 + 7.0i along c."]}, "run_times": {"this_property": ["Our DFT code, r²SCAN single point with independent-particle optics (16 atoms, 192 k-points, 142 empty bands): 75 min on 4 vCPUs (AMD EPYC)."]}}